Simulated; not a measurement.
{"formula": "Pd2CuAu2", "space_group": "C2/m", "property": "orbital make-up of the electronic states", "method": {"name": "r²SCAN, with Löwdin's projections of the states", "program": "our DFT code", "known_error": "In our tests on 61 crystals, our DFT code and VASP agreed within 0.05 eV on a centre and 1 point on a share nine times in ten, but another choice of orbitals often changes a share by 10 to 60% of itself, and typically moves a centre by 0.1 eV, or by 0.3 for an early metal's d and 0.7 for a metal's p."}, "notes": ["Our DFT code projects the states on free atoms' orbitals, made orthogonal by Löwdin's method, and our own script averages over energy, so counts and shares are approximate.", "A shell's centre is the mean energy of the middle 80% of its filled states, over all its element's atoms, and its marks are the means around their 10% and 90% points. Its count includes its share of the bonds, so a formally empty shell has one too.", "Energies are from the Fermi level, and states are counted down to −12 eV. A shell may have gaps between its marks, so its centre is a mean and needn't be a level. Weight in a distant band can pull a mark far out, and the centre too.", "Densities of states are of both spins, and are converged to about 5%, except beside narrow peaks and in dips. Those at the Fermi level are averaged over about 0.1 eV, so beside a steep edge they take in its tail.", "The rest of the states lies in shells that aren't named, such as most elements' outer s, or in no orbital, as between the atoms. Most metals' empty p shells aren't projected on, so their neighbours' counts and shares take in part of that weight.", "These states are calculated without spin–orbit coupling, which would split Au 5d."], "values": {"filled_shells": {"Pd 4d": {"electrons_per_atom": 9.4, "centre_eV": -2.21, "lower_mark_eV": -4.7, "upper_mark_eV": -0.6}, "Cu 3d": {"electrons_per_atom": 9.8, "centre_eV": -2.12, "lower_mark_eV": -3.7, "upper_mark_eV": -1.0}, "Au 5d": {"electrons_per_atom": 9.7, "centre_eV": -4.27, "lower_mark_eV": -5.9, "upper_mark_eV": -1.6}}, "states_at_the_fermi_level_per_eV_per_atom": 0.32, "mean_states_per_eV_per_atom_in_ranges_from_the_fermi_level": {"−1.5 to 0 eV": 1.52, "−0.3 to 0 eV": 0.42, "0 to 0.3 eV": 0.31, "0 to 1.5 eV": 0.28}, "shares_at_the_fermi_level_percent": {"Pd 4d": 48, "Au 5d": 11, "Cu 3d": 6, "the rest": 35}, "states_at_the_fermi_level_per_eV_per_atom_of_its_element": {"Pd 4d": 0.38, "Cu 3d": 0.096, "Au 5d": 0.089}}, "structure": {"cell": {"a": 9.364, "b": 2.856, "c": 6.859, "beta": 123.34}, "sites": [["Pd", "4i", 0.406, 0, 0.6145], ["Cu", "2a", 0, 0, 0], ["Au", "4i", 0.2092, 0, 0.7994]], "relaxed_in": "r²SCAN", "starting_structure": "a calculated one from the Alexandria database"}, "ground_state": {"method": "r²SCAN", "program": "our DFT code", "energy_above_hull_meV_per_atom": 42, "magnetic_order": "none"}, "notes_on_the_results": {"notes": ["Within 1.5 eV of the Fermi level the density of states, per eV and atom and averaged over about 0.1 eV, is highest (2.27) at −1.35 eV. Within 1.5 eV of the Fermi level it is lowest (0.25) at +1.45 eV."]}, "run_times": {"this_property": ["Our DFT code, r²SCAN single point with density of states (5 atoms, 13×13×13 k-mesh, 25×25×25 k-mesh for the density of states): 2.4 min on 16 vCPUs (Intel Xeon)."]}}